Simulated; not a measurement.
{"film": "amorphous Ga₂O₃", "defect": "one H in an oxygen vacancy", "method": "Plane-wave PAW DFT in VASP 6.6.1, with the potentials In_d, Ga_d_GW, Zn, O and H, at 450 eV, in a periodic amorphous cell of about 72 metal atoms, made self-consistent at the one k-point (¼, ¼, ¼). Each run begins with a rough one in PBEsol, which in a charged cell gives a BRMIX warning, as it starts from neutral atoms. Every run is a single point at a structure that r²SCAN relaxed in our DFT code, in a cell that a learned potential had quenched. A defect's structure is a minimum from a search about one site. It needn't be the lowest there, nor its charge the stable one. The cell has one defect for about 100 O, and a uniform background cancels any charge. Its O are matched to the perfect film's by the least movement, which also names any vacant site, and a distance from the defect is from the nearest of that site and its H. r²SCAN and LAK are meta-GGAs, and HSE06 is a screened hybrid. A shift is a core electron's binding energy, as XPS sees it, less its element's mean in the perfect cell. An initial-state shift has no hole, and is that of the depth of r²SCAN's 1s level, for the metals too. A shift with the hole comes from the cost in total energy of taking an electron from one atom's O 1s, In 3d, Ga 2p or Zn 2p shell and out of the cell, while the valence electrons relax, without spin, and the atoms and the other core electrons are held. That cost less the 1s level's depth is set against its mean over eight O, or two atoms of that metal, drawn at random from the perfect cell, and the difference is added to the initial-state shift. A defect's cell is aligned with the perfect one on the levels of the half of the atoms that lie furthest from the defect. The atoms described are any hydroxyl's O, the nearest metal to any H on metal and, where electrons are trapped, the nearby metal or pair of metals whose spheres gain most s electrons in r²SCAN. Beside an H, those must also match the metals that hold the electrons in our DFT code. If that leaves no O or no metal, the most changed one is added, which is that within 4 Å whose 1s level the defect moves most, up or down. In, Ga and Zn count as bonded to O within 2.65, 2.35 and 2.5 Å, and to H within 2.45, 2.2 and 2.25, and H to O within 1.3.", "film's_making": "The film is modelled by 8 cubic, periodic and stoichiometric cells of 180 atoms, with no surface and no hydrogen of their own. A learned potential cooled each from a melt, at 10 K/ps from 1,900 to 700 K, at no pressure. r²SCAN relaxed the cells to zero pressure, though a cube keeps a shear stress of about 1 GPa, and aged them: it put a vacancy (neutral, and +2) or a proton at each O, or a hydride beside each metal atom, relaxed, undid that and relaxed again, and kept any form that was over 0.04 eV lower with no O–O or metal–metal bond. A wider search can still find lower ones. A sputtered or ALD film isn't made so, and its structure may differ.", "known_errors": "An initial-state shift can have the wrong sign beside a defect: in our first 450 or so defects, r²SCAN's hole added 0.4 to 1.0 eV at a hydroxyl, and took 0.3 to 1.0 eV from a metal with trapped electrons, 0.2 ± 0.1 from a hydride's metal and 0.1 ± 0.2 from an O beside a vacancy. Beside a charged defect that was alone, with no free carriers, the shifts would be roughly 0.2 eV higher for each positive charge and lower for each negative one, which can be 100% of them, and that isn't added. The few drawn atoms leave the zero of the shifts with a hole unsure by about 0.04 eV, or 8% of a shift of 0.5 eV. In five defects' cells, a cutoff of 600 eV or four k-points moved r²SCAN's shifts by at most 0.01 eV, or 2% of their mean size. Between gases, such shifts were within about 5% of those of PySCF with all electrons, though each metal had only two or three gases. No larger cell was tried, and no second code has repeated a film.", "lab_check": "Against hydroxyls' measured O 1s shifts in eight crystalline hydroxides and oxyhydroxides, r²SCAN's were 14% (0.16 eV) off on average, mostly too small, which passes our bar of 25%. LAK's and HSE06's were 12% off. In amorphous InGaZnO₄, ZnGa₂O₄ and ZnAl₂O₄, seven separations of O 1s from a metal's line, less the same in that metal's own oxide, were 92% (0.23 eV) off in r²SCAN, which misses that bar, though the sources themselves scatter by 0.1 to 0.3 eV. The shifts of metal–metal bonds in GaSe and InSe had the right sign and were 33% too small, but are too few for a test. No shift at a vacancy or a hydride was checked.", "series": "XPS shifts: single H atoms in oxygen vacancies in amorphous Ga₂O₃", "cell": {"name": "cell 4, site 179", "atoms_with_no_defect": "Ga72 O108", "side_Å": 12.82, "film's_density_g/cm³": 5.26}, "charge": "−1", "hydrogen_is": "H on metal", "metals_about_the_vacant_site_in_the_perfect_film": "Ga3", "atoms_within_4_Å_of_the_defect_or_described_below,_by_their_numbers_in_this_cell,_xyz_in_Å": "the vacant site: 0.03 -0.23 -0.43; H 179: 0.00 0.00 0.00; Ga 8: 1.33 -0.32 0.82; Ga 47: 0.47 -0.72 -1.95; O 120: -1.31 -1.35 -1.47; O 164: 2.12 -0.93 -1.01; O 167: 0.80 1.16 -2.26; Ga 66: -2.24 -0.96 0.20; O 174: 2.05 1.42 0.76; O 127: -0.99 -2.13 1.19; O 122: 0.56 -0.20 2.64; O 171: -2.39 0.41 1.61; Ga 22: 1.75 2.13 -1.06; O 75: 1.85 -2.04 1.39; O 103: 0.64 -2.19 -3.08; O 89: -1.65 2.99 -0.13; Ga 69: 0.11 -2.00 2.78; O 166: -1.89 1.22 -3.13; O 123: -3.34 1.23 -0.71; Ga 30: -2.87 2.14 1.00; O 72: 0.42 -3.95 -0.59; Ga 34: 2.04 -3.50 0.23; O 119: 1.23 3.68 -0.36; Ga 6: -2.34 2.51 -1.86; Ga 58: -2.14 -2.92 -2.29; Ga 49: -4.42 -1.75 -0.64", "about_this_form": ["A wider search in r²SCAN has since found a lower form at this site and charge.", "Its H is bonded as at charge +1, and metals nearby trap the two further electrons. Except in Ga-rich films with no In, such forms nearly always lie over their site's form at +1 in HSE06, even with the Fermi level at the conduction edge."], "atoms": [{"line": "O 1s of atom 120", "is": "the most changed O within 4 Å", "neighbours_(and_how_many_O_each_metal_has)": "Ga at 1.95 Å (4 O), Ga at 1.95 Å (3 O), Ga at 1.96 Å (5 O)", "from_the_defect_Å": 2.04, "in_the_perfect_film": "Ga at 1.84 Å (4 O), Ga at 1.88 Å (4 O), Ga at 1.98 Å (5 O)", "moved_from_there_Å": 1.55, "initial-state_shift_in_r²SCAN_eV": -0.02, "of_which_the_change_from_the_perfect_film_eV": -0.54, "shift_with_the_hole_eV": {"r²SCAN": -0.37, "LAK": -0.39, "HSE06": -0.39}}, {"line": "Ga 2p of atom 8", "is": "the nearest metal to an H on metal", "neighbours": "O at 1.89, 1.89, 1.98 and 2.09 Å; H at 1.60 Å; nearest metal Ga at 2.85 Å", "from_the_defect_Å": 1.6, "in_the_perfect_film": "O at 1.87, 1.89, 1.92, 1.99 and 2.17 Å; nearest metal Ga at 2.90 Å", "moved_from_there_Å": 0.16, "initial-state_shift_in_r²SCAN_eV": 0.02, "of_which_the_change_from_the_perfect_film_eV": -0.18, "shift_with_the_hole_eV": {"r²SCAN": -0.14, "LAK": -0.16, "HSE06": -0.16}}, {"line": "Ga 2p of atom 49", "is": "a metal with a share of the trapped electrons", "neighbours": "O at 1.84, 1.90 and 1.96 Å; nearest metal Ga at 2.46 Å", "from_the_defect_Å": 4.71, "in_the_perfect_film": "O at 1.81, 1.84, 1.86 and 1.88 Å; nearest metal Ga at 2.81 Å", "moved_from_there_Å": 0.3, "s_electrons_gained_in_r²SCAN": 0.1, "initial-state_shift_in_r²SCAN_eV": -0.09, "of_which_the_change_from_the_perfect_film_eV": -0.35, "shift_with_the_hole_eV": {"r²SCAN": -0.43, "LAK": -0.5, "HSE06": -0.47}}, {"line": "Ga 2p of atom 66", "is": "a metal with a share of the trapped electrons", "neighbours": "O at 1.95, 1.97 and 1.98 Å; nearest metal Ga at 2.46 Å", "from_the_defect_Å": 2.45, "in_the_perfect_film": "O at 1.84, 1.84, 1.89 and 1.90 Å; nearest metal Ga at 3.17 Å", "moved_from_there_Å": 0.68, "s_electrons_gained_in_r²SCAN": 0.1, "initial-state_shift_in_r²SCAN_eV": 0.32, "of_which_the_change_from_the_perfect_film_eV": -0.07, "shift_with_the_hole_eV": {"r²SCAN": -0.06, "LAK": -0.08, "HSE06": -0.07}}], "other_atoms_within_4_Å": {"columns": "the atom (and its neighbours), its distance from the defect in Å, its initial-state shift in r²SCAN, and the change in that from the perfect film, in eV", "rows": ["Ga 47 (4 O and 1 H, was 4 O) 1.66 0.24 -0.01", "O 164 (Ga3) 2.28 -0.23 -0.10", "O 167 (Ga3) 2.42 0.03 0.00", "O 174 (Ga3) 2.61 0.26 0.35", "O 127 (Ga3) 2.64 -0.17 -0.26", "O 122 (Ga3) 2.71 -0.19 -0.22", "O 171 (Ga3) 2.91 0.51 -0.32", "Ga 22 (4 O) 2.95 0.01 0.11", "O 75 (Ga4) 3.09 0.05 -0.03", "O 103 (Ga3) 3.35 -0.50 -0.52", "O 89 (Ga3) 3.42 -0.21 -0.01", "Ga 69 (5 O) 3.43 -0.11 0.00", "O 166 (Ga3) 3.62 -0.58 -0.22", "O 123 (Ga3) 3.62 -0.48 0.04", "Ga 30 (5 O) 3.71 0.00 -0.08", "O 72 (Ga3) 3.74 -0.14 -0.32", "Ga 34 (4 O) 3.89 0.15 -0.04", "O 119 (Ga2) 3.90 -0.90 0.08", "Ga 6 (5 O) 3.90 -0.31 -0.03", "Ga 58 (5 O) 3.93 0.23 -0.31"]}, "initial-state_shifts_in_r²SCAN_of_the_cell's_107_O": {"mean_change_from_the_perfect_film_of_the_14_within_4_Å_eV": -0.15, "greatest_eV": {"here": 0.87, "at_the_same_sites_in_the_perfect_film": 0.87}, "number_over_+0.8_eV": {"here": 1, "at_the_same_sites_in_the_perfect_film": 2}}, "rough_addition_to_the_shifts_beside_the_defect_if_it_were_alone,_with_no_background_or_free_carriers,_as_a_point_charge_in_the_film's_calculated_static_permittivity_eV": -0.24, "mean_seconds_for_one_hole_on_16_vCPUs,_with_the_last_two_starting_from_r²SCAN's_orbitals": {"the start in PBEsol": 233, "r²SCAN": 308, "LAK": 313, "HSE06": 2198}, "run_times": ["r²SCAN ground state, with core levels and field gradients, in VASP, 2 runs (180 atoms): 483 to 571 s each on 16 vCPUs (AMD EPYC, Intel Xeon).", "single points with a core hole in r²SCAN, then LAK, then HSE06, in VASP, 4 runs (180 atoms): 2,660 to 3,692 s each on 16 vCPUs (Intel Xeon).", "LAK ground state, with core levels and field gradients, in VASP (180 atoms): 861 s on 16 vCPUs (AMD EPYC).", "HSE06 ground state, with core levels and field gradients, in VASP (180 atoms): 3,058 s on 16 vCPUs (AMD EPYC)."]}